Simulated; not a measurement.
{"formula": "Cu2HgI4", "space_group": "I-42m", "property": "lattice thermal conductivity", "of": {"temperature_K": 300}, "method": {"name": "the phonons' Boltzmann equation with three-phonon, four-phonon and isotope scattering, and wave-like tunnelling between branches, on forces from r²SCAN+rVV10", "program": "The DFT code, phono3py 4.13 and FourPhonon 1.3, with our own scripts for the force constants", "known_error": "In our tests near 300 K, some in PBEsol, crystals that were too anharmonic for this method or had imaginary modes came out at 0.3 to 4 times the measured value."}, "notes": ["Wavevectors q are in the reciprocal axes of the conventional cell.", "The values leave out spin–orbit coupling.", "The remaining notes are on the crystal's structure and ground state.", "r²SCAN binds monovalent Cu in halides too weakly against divalent Cu and the metal, by 0.3 to 0.5 eV for each Cu atom in our tests against measurement. So it makes the real CuCl, CuBr and CuI unstable, and halides with less Cu too stable.", "r²SCAN+rVV10 puts Cu's and Ag's filled d levels too high, so such a compound's gap is typically 1 to 2 eV too narrow, and can close.", "With spin–orbit coupling a gap in r²SCAN+rVV10 is usually too narrow, so it needn't be nearer the real one than the gap without."], "caution": "Some of these results are doubtful; see the notes after them.", "structure": {"cell": {"a": 6.03, "c": 12.348}, "sites": [["Cu", "4d", 0, 0.5, 0.25], ["Hg", "2a", 0, 0, 0], ["I", "8i", 0.2273, 0.2273, 0.3692]], "relaxed_in": "r²SCAN+rVV10", "starting_structure": "a measured one from the Crystallography Open Database"}, "values": {"conductivity_W_per_m_K": null}, "ground_state": {"method": "r²SCAN+rVV10", "program": "dft", "energy_above_hull_meV_per_atom": 5, "magnetic_order": "none"}, "notes_on_the_results": {"notes": ["The conductivity isn't settled, since in displacements as large as thermal motion's at 300 K the cubic forces are 30.4% of the harmonic ones, and we trust force constants of the lattice at rest only up to 30%. Its phonons' widths are on average 4.5% of their frequencies. The fitted force constants give no imaginary phonon.", "The solution itself came to 0.86 W/(m K), as a mean over directions. That and the figures below may be far off, and count as no values. In our tests, crystals that were too anharmonic mostly came out at 0.4 to 0.9 times their measured conductivities, but CuI at 4 times. The force constants were fitted to the forces in 148 randomly displaced supercells, with Born charges found by perturbation theory with r²SCAN.", "By direction, the solution came to 1.01 W/(m K) in the plane of a and b, and 0.55 along c.", "The heat capacity is 1.27 MJ/(m³ K). In displacements as large as classical thermal motion's, the cubic forces are 30% of the harmonic ones. The strongest bonds set that figure, which says little of a loosely held atom. Over all the modes, most of which carry little heat, the phonons' widths are on average 4.5% of their frequencies, and would be 1.8% without four-phonon scattering. Four-phonon collisions make 28% of the scattering of those that carry the heat.", "Half of the heat is carried by phonons below 19 cm⁻¹, and nine tenths below 45, in a spectrum that reaches 145 and whose widest gap runs from 65 to 89. Half is carried by free paths of over 25 nm, in modes that hold 1.0% of the heat capacity. Half is carried by phonons that are faster than 1.1 km/s, and half by those that live longer than 17 ps. These medians follow whichever modes still carry the heat, so more scattering can raise them.", "By frequency, in steps of 10 cm⁻¹ from zero, the shares of the heat are 14, 38, 19, 14, 10 and 3%, with 3% above 60. By branch, counted from the lowest at each wavevector, the first 6 carry 27, 25, 20, 9, 9 and 2%, and the other 15 together 7%.", "These are the 8 modes with the largest shares of the heat on this mesh of 1,690 wavevectors, each with its number of equivalent wavevectors, its frequency, speed and lifetime, and their joint share: branch 3 at q = (1/13, 0, 0), ×4, 10 cm⁻¹, 2.4 km/s, 89 ps, 4.4%; branch 2 at q = (1/13, 0, 0), ×4, 7 cm⁻¹, 1.5 km/s, 170 ps, 3.5%; branch 3 at q = (1/13, 0, 1/5), ×8, 16 cm⁻¹, 2.2 km/s, 28 ps, 2.6%; branch 2 at q = (1/13, 0, 1/5), ×8, 11 cm⁻¹, 1.6 km/s, 54 ps, 2.5%; branch 1 at q = (1/13, 0, 0), ×4, 6 cm⁻¹, 1.3 km/s, 150 ps, 2.3%; branch 1 at q = (1/13, 0, 1/5), ×8, 7 cm⁻¹, 0.98 km/s, 120 ps, 2.2%; branch 3 at q = (1/13, 1/13, 1/5), ×8, 21 cm⁻¹, 2.4 km/s, 21 ps, 2.0%; branch 1 at q = (2/13, 1/13, 0), ×8, 11 cm⁻¹, 1.6 km/s, 58 ps, 1.9%. The modes nearest Γ also stand for the longer waves that the mesh misses, so their shares, and those of the lowest frequencies, depend on the mesh. The four-phonon rates are sampled at random, so the lifetime and share of a mode that is scattered mostly that way can be far off.", "It would be 45% higher without four-phonon scattering, the same with one isotope of each element, and 1% lower by relaxation times, which treat every collision as resisting the flow. Tunnelling between modes gives 8% of it, or 0.06 W/(m K), which is left out of the shares of the heat above. Our own correction for the longest sound waves, which phono3py's mesh samples poorly, gives 10% of the conductivity. In grains of 100 nm, whose walls scatter every phonon, it is 0.64 W/(m K), or 74% as much. That includes 0.07 W/(m K) of tunnelling, which was calculated again with the walls' scattering added to the modes' widths. Of the heat in those grains, tunnelling aside, half is carried below 23 cm⁻¹ and nine tenths below 48, and the lowest three branches carry 64%. With tunnelling, the conductivity within such a grain is 0.77 W/(m K) along a, 0.77 along b and 0.38 along c. Tunnelling isn't calculated again for the mean values without four-phonon scattering and with one isotope of each element, but is held at 0.06 W/(m K).", "By the fitted force constants, the lowest optical mode at Γ is 36 cm⁻¹, moving the atoms mostly perpendicular to c, with 44% of its kinetic energy on Hg, 36% on I and 20% on Cu; and the lowest mode of the waves that double the cell, at q = (1/2, 1/2, 0), is 21 cm⁻¹, with 51% of its kinetic energy on Hg, 39% on I and 10% on Cu. Under 40 cm⁻¹ the fit can be off by tens of cm⁻¹, and can hide a weak instability. A mode can be low because its atoms are heavy, so these shares needn't show which atom is held most loosely.", "At 300 K its phonons are strongly damped. Heat then also shifts their frequencies, which is left out, and can change the value by a third or more.", "A separate calculation of its harmonic spectrum, by frozen waves, found no imaginary mode at its own wavevectors."]}, "run_times": {"this_property": ["Drawing of randomly displaced supercells: 1 s on 4 vCPUs (AMD EPYC).", "r²SCAN+rVV10 single point, 114 runs: from 7 s (35 atoms, 6 k-points) to 25 s (35 atoms, 16 k-points) on 16 vCPUs (AMD EPYC), summing to 25 min.", "r²SCAN+rVV10 single point, 38 runs (21 atoms): from 19 s (9 k-points) to 28 s (12 k-points) on 4 vCPUs (AMD EPYC), summing to 15 min.", "r²SCAN DFPT permittivity and Born charges with their ground state (7 atoms, 5×5×5 k-mesh, 7×7×7 k-mesh for the density and further k-points of its own for the field's response): 41 s on 16 vCPUs (AMD EPYC).", "phono3py and FourPhonon, phonon Boltzmann transport with three-phonon scattering and randomly sampled four-phonon processes, after a fit of force constants to given forces (7 atoms, 1,690 three-phonon q-points): 5.8 min on 16 vCPUs (AMD EPYC).", "Together these used 9.5 vCPU-hours."]}}